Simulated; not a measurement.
{"formula": "TiSn7O16", "space_group": "Immm", "property": "point defect", "of": {"defect": "Sb on Sn's site", "site": ["Sn", "4j", 0.5, 0, 0.3757]}, "method": {"name": "HSE06 supercell at one k-point, with the atoms held where r²SCAN left them after a search in PBEsol, and corrected for its size", "program": "VASP 6.6.1, with our DFT code for the band gap and the permittivities, and pydefect 0.10.1 for the correction", "known_error": "Twenty donors' levels were 0.13 eV from measured ones on average, but the eight deeper than 0.1 eV were 0.3 off and the worst 1.2."}, "notes": ["Only the nearest neighbours are listed, so longer bonds may be left out.", "In such a compound of Ti, HSE06's gap may be too wide as well as too narrow, and the levels' depths err with it.", "The remaining notes are on the crystal's structure and ground state.", "The gap in r²SCAN is typically 20 to 30% too narrow, by our tests."], "caution": "Some of these results are doubtful; see the notes after them.", "values": {"host_band_gap_eV": 3.39, "stable_charges": [1, 0], "further_charges_may_be_stable": true, "transition_levels": [{"charges": "+1/0", "above_valence_band_eV": null, "below_conduction_band_eV": null}]}, "structure": {"cell": {"a": 6.7, "b": 6.708, "c": 12.692}, "sites": [["Ti", "2a", 0, 0, 0], ["Sn", "2c", 0.5, 0.5, 0], ["Sn", "4i", 0, 0, 0.2474], ["Sn", "4j", 0.5, 0, 0.1236], ["Sn", "4j", 0.5, 0, 0.3757], ["O", "4e", 0.2988, 0, 0], ["O", "4f", 0.1955, 0.5, 0], ["O", "8l", 0, 0.1904, 0.1189], ["O", "8l", 0, 0.1944, 0.374], ["O", "8m", 0.3058, 0, 0.2499]], "relaxed_in": "r²SCAN", "starting_structure": "an ordered model of a disordered alloy, made by putting other elements into a structure from the Materials Project or the Crystallography Open Database and relaxing it with the learned potential PET-OMat"}, "ground_state": {"method": "r²SCAN", "program": "our DFT code", "energy_above_hull_meV_per_atom": 15, "magnetic_order": "none"}, "notes_on_the_results": {"notes": ["Charges from +1 to −1 were calculated, in a supercell of 96 atoms whose images lie 9.5 Å apart. There, at one mean-value k-point, away from Γ, VASP relaxed ten defect structures with PBEsol, and then, with r²SCAN, the best at each charge that the defect held. A relaxation stops, often at its first step in the second functional, once it is predicted to gain under 4 meV more in the first or 8 meV in the second, and that gain is counted. One that runs out of steps may have up to 50 meV left. The size correction (after Kumagai and Oba) uses a static permittivity of 13.3 to 18.1 by axis. Of three sites it is on the one that is lowest at a charge of +1, by 0.00 and 0.00 eV in PBEsol. Its other charges were started only there, and on another site its levels may differ. Of the four sites that Sn has, only three were calculated.", "VASP then ran HSE06 on two of the defect's structures and on the perfect cell, with the atoms held. Those are the states that were stable in r²SCAN or might become so, and the hybrid hasn't tested any other charge. The valence-band top is the perfect cell's highest level, moved by r²SCAN's step from its k-point to the true top, and the gap of 3.4 eV is HSE06's by our DFT code. These values leave out spin–orbit coupling, which hardly changes the ground state's gap.", "As the Fermi level rises through the gap, the defect's charge goes from +1 to 0. (+1/0) isn't settled: at a charge of 0, the study in r²SCAN, with self-interaction taken out, traps its electron, and the hybrid binds it less than that study does, and by under 0.6 eV if at all, on a structure from that study. It isn't known whether the defect can turn negative.", "Counting from the valence-band top, the study from r²SCAN's energies, in the same gap, has (+1/0) at 2.90 eV. That study's energy at a charge of 0 isn't plain r²SCAN's, whose self-interaction tends to spread a carrier. The trapped electron's energy is taken from its orbital, as calculated in the same structure without that carrier.", "At a charge of +1, it has 6 O at 2.00 Å, where Sn had 6 O at 2.05 to 2.08 Å.", "With self-interaction taken out, the study in r²SCAN traps an electron 0.49 eV from the conduction-band bottom, at a charge of 0. Methods can differ by half an eV or more on such a carrier, even on one structure.", "At a charge of −1 the extra electrons spread widely from each of the search's usual starting structures that settled in PBEsol, whose conduction band lies too low. So four distorted starting structures were relaxed again at a k-point where that band lies 0.15 eV higher. The lowest structure that kept those electrons localised was relaxed in r²SCAN at the usual k-point, and kept them there too.", "These further numbers aren't settled. A state at a charge of 0 isn't counted, since a carrier is bound less than in r²SCAN with its self-interaction taken out. If it is counted, then by HSE06's own states, at +1 and 0, (+1/0) lies 0.12 eV below the conduction-band bottom.", "No starting structure put a second electron into the first one's distortion, so a state with two may lie lower than any here, which would deepen its level or add one."]}, "run_times": {"this_property": ["Our DFT code, r²SCAN single point (24 atoms, 32 k-points): 19 s on 4 vCPUs (Intel Xeon).", "Our DFT code, HSE06 single point (24 atoms, 32 k-points): 62 s on 16 vCPUs (AMD EPYC).", "Our DFT code, r²SCAN single point with band energies (24 atoms, 75 k-points, bands at 4 k-points): 23 s on 4 vCPUs (Intel Xeon).", "Our DFT code, r²SCAN DFPT Γ-point phonons, permittivity and Born charges with their ground state (24 atoms, 72 k-points, further k-points of its own for the field's response): 95 s on 16 vCPUs (AMD EPYC).", "pydefect, finite-size charge corrections, 19 runs: 2 to 4 s each on 4 vCPUs, summing to 53 s.", "Its runs, timed or not, include those on the perfect crystal, and the semilocal search for the defect's structures."]}}